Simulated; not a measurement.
{"formula": "YTaO4", "space_group": "C2/c", "property": "Seebeck coefficient against doping and temperature", "of": {"carriers": "holes"}, "method": {"name": "Boltzmann equation at a constant relaxation time, on r²SCAN's bands with spin–orbit coupling", "program": "The DFT code and BoltzTraP2 26.3.1"}, "notes": ["BoltzTraP2 interpolated the bands from 311 k-points that symmetry leaves distinct, and misses further points near the edges by about 1 meV.", "Each mass is that of one parabolic band with as many holes and the same conductivity or Seebeck coefficient.", "The values without an axis are for grains of all orientations side by side. In so low a symmetry the axes are the conductivity's principal ones, which are found anew at each doping and temperature.", "While one sign of carrier conducts, the coefficient depends on how the relaxation time changes with energy, and not on its length. The second set of values has scattering in proportion to the density of states, which in doped crystals missed measurements by more, nearly always falling short, and sometimes had the wrong sign.", "Doping only moves the Fermi level in the static crystal's bands, which is crude at 10²¹ per cm³. Phonon drag and polarons are left out, and whether the crystal can be so doped or so heated isn't calculated.", "The remaining notes are on the crystal's structure and ground state.", "In a wide-gap oxide of Ti, V, Nb, Ta, Mo or W, the gap in r²SCAN is typically 0 to 15% below the measured edge of absorption, by our tests."], "caution": "Some of these results are doubtful; see the notes after them.", "structure": {"cell": {"a": 6.99, "b": 10.966, "c": 5.06, "beta": 130.65}, "sites": [["Y", "4e", 0, 0.1314, 0.25], ["Ta", "4e", 0, 0.6018, 0.25], ["O", "8f", 0.1575, 0.2903, 0.6607], ["O", "8f", 0.2426, 0.4686, 0.2118]], "relaxed_in": "r²SCAN", "starting_structure": "a calculated one from the Materials Project"}, "values": {"net_doping_per_cm3": [1e+18, 1e+19, 1e+20, 1e+21], "seebeck_coefficient_microvolt_per_K": {"300 K": [629, 432, 241, 96], "600 K": [735, 537, 342, 163], "900 K": [800, 602, 404, 216]}, "seebeck_coefficient_with_scattering_by_density_of_states_microvolt_per_K": {"300 K": [563, 366, 179, 36], "600 K": [659, 461, 265, 87], "900 K": [720, 522, 324, 136]}, "seebeck_coefficient_by_axis_microvolt_per_K": {"best conducting": {"300 K": [623, 425, 234, 87], "600 K": [720, 522, 326, 145], "900 K": [778, 580, 382, 192]}, "second": {"300 K": [638, 441, 250, 100], "600 K": [743, 545, 349, 169], "900 K": [808, 610, 413, 224]}, "third": {"300 K": [646, 449, 259, 126], "600 K": [781, 583, 387, 210], "900 K": [850, 652, 454, 264]}}, "conductivity_over_relaxation_time_1e18_per_ohm_m_s": {"300 K": [0.012, 0.12, 1.2, 10], "600 K": [0.0096, 0.096, 0.94, 8.2], "900 K": [0.0071, 0.071, 0.7, 6.3]}, "conductivity_over_relaxation_time_by_axis_1e18_per_ohm_m_s": {"best conducting": {"300 K": [0.023, 0.23, 2.3, 18], "600 K": [0.017, 0.17, 1.7, 14], "900 K": [0.012, 0.12, 1.1, 9.8]}, "second": {"300 K": [0.0087, 0.087, 0.86, 7.9], "600 K": [0.0074, 0.074, 0.73, 6.5], "900 K": [0.0057, 0.057, 0.56, 5.1]}, "third": {"300 K": [0.0043, 0.043, 0.43, 4.4], "600 K": [0.0044, 0.044, 0.44, 4.4], "900 K": [0.0041, 0.041, 0.41, 4.0]}}, "fermi_level_below_the_valence_band_top_eV": {"300 K": [-0.12, -0.06, 0.0, 0.11], "600 K": [-0.31, -0.19, -0.07, 0.07], "900 K": [-0.54, -0.36, -0.18, 0.01]}, "conductivity_mass_in_electron_masses": {"300 K": [2.3, 2.3, 2.4, 2.7], "600 K": [2.9, 2.9, 3.0, 3.4], "900 K": [4.0, 4.0, 4.0, 4.5]}, "seebeck_mass_in_electron_masses": {"300 K": [2.9, 2.9, 2.9, 3.4], "600 K": [3.3, 3.3, 3.3, 3.5], "900 K": [3.6, 3.6, 3.6, 3.7]}, "highest_power_factor_over_relaxation_time_1e10_W_per_m_K2_s": {"300 K": 9.4, "600 K": 22, "900 K": 30}, "doping_at_that_power_factor_per_cm3": {"300 K": 8e+20, "600 K": 1e+21, "900 K": 1e+21}, "seebeck_coefficient_at_that_power_factor_microvolt_per_K": {"300 K": 104, "600 K": 163, "900 K": 216}, "gap_of_these_bands_eV": 4.64}, "ground_state": {"method": "r²SCAN", "program": "dft", "energy_above_hull_meV_per_atom": 0, "magnetic_order": "none"}, "notes_on_the_results": {"notes": ["The bands have a gap of 4.64 eV, against a gap of 4.65 eV without spin–orbit coupling.", "Within 0.3 eV of their top, the valence bands have maxima at Γ (one valley), at a point near k = (0.37, 0.99, −0.38) (2 valleys, 0.15 eV lower) and at the zone-boundary point k = (0, 1, 0) (one valley, 0.28 eV lower). Here k is in the reciprocal axes of the conventional cell. Valleys with a barrier of under 15 meV between them count as one.", "The highest power factor is sought among the dopings of 10¹⁷ to 10²¹ per cm³ that give the coefficient the carriers' own sign, and leave the Fermi level within 0.5 eV of the gap. At 600 and 900 K it is still rising at one of those limits."], "on_the_method": {"known_error": "In our only tests with gaps over 1 eV in r²SCAN, on three oxides and TiCoSb, whose gaps reach 2.2 eV, it fell short of all 14 measured coefficients, typically by a third."}}, "run_times": {"this_property": ["r²SCAN+SOC single point with band energies, 3 runs (12 atoms, 75 k-points): from 21 s (bands at 88 k-points) to 32 s (bands at 230 k-points) on 16 vCPUs (AMD EPYC), summing to 74 s.", "BoltzTraP2, band interpolation and Boltzmann transport (12 atoms, 12 bands, 311 irreducible k-points): 8 s on 4 vCPUs (AMD EPYC).", "BoltzTraP2, band interpolation and search for valleys (12 atoms, 12 bands, 311 irreducible k-points): 5 s on 4 vCPUs (AMD EPYC).", "Together these used 21 vCPU-minutes."]}}